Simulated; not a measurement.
{"formula": "NaPrTe2", "space_group": "Fd-3m", "property": "point defect", "of": {"defect": "interstitial H"}, "method": {"name": "r²SCAN+rVV10 supercell at one k-point, searched from several starting structures in PBEsol, corrected for its size, and set against HSE06's band edges", "program": "VASP 6.6.1, with our DFT code for the band edges and the permittivity, and pydefect 0.10.1 for the correction", "known_error": "Hydrogen's levels were 0.07 eV from measured ones on average in eight semiconductors; formation energies were 0.5 eV off for Schottky and Frenkel pairs, nearly all in halides, and a like calculation of neutral oxygen vacancies was 0.8 eV off."}, "notes": ["Charges from +1 to −1 were calculated, in a supercell of 64 atoms whose images lie 12.9 Å apart. There, at one mean-value k-point, away from Γ, VASP relaxed ten defect structures with PBEsol, and then, with r²SCAN+rVV10, the best at each charge that the defect held. A relaxation stops, often at its first step in the second functional, once it is predicted to gain under 4 meV more in the first or 8 meV in the second, and that gain is counted. One that runs out of steps may have up to 50 meV left. The size correction (after Kumagai and Oba) uses a static permittivity of 15.7.", "H₂ is taken as no richer than at 1000 K and 1 bar, and all else is at 0 K.", "Only its likeliest places were calculated, so a lower one may have been missed. Only the nearest neighbours are listed, so longer bonds may be left out.", "The remaining notes are on the crystal's structure and ground state.", "Pr is calculated as trivalent, with its 4f electrons held in the core, so their moment and levels are left out. Its PAW file is pslibrary's, regenerated with an added f projector that was set by agreement with VASP.", "The gap in r²SCAN+rVV10 is typically 20 to 30% too narrow, by our tests.", "With spin–orbit coupling a gap in r²SCAN+rVV10 is usually too narrow, so it needn't be nearer the real one than the gap without.", "The ground state's values with spin–orbit coupling are our DFT code's without it, plus the changes that VASP finds in r²SCAN, since our DFT code can't add it with our PAW files that hold 4f electrons in the core."], "caution": "The crystal's structure or ground state is in some doubt; see the notes after the results.", "values": {"host_band_gap_eV": 1.62, "stable_charges": [1, -1], "transition_levels": [{"charges": "+1/-1", "above_valence_band_eV": 0.76, "below_conduction_band_eV": 0.87}], "formation_energy_with_fermi_level_at_valence_band_top_eV": {"+1": 1.04, "-1": 2.56}, "formation_energy_with_fermi_level_in_mid_gap_eV": 1.75, "growth_for_these_energies": {"favours_the_defect": "most", "chemical_potentials_from_elements_at_0_K_eV": {"H": -0.71}, "in_equilibrium_with": ["H₂ gas at 1000 K and 1 bar"]}}, "structure": {"origin_choice": 2, "cell": {"a": 12.869}, "sites": [["Na", "16c", 0, 0, 0], ["Pr", "16d", 0.5, 0.5, 0.5], ["Te", "32e", 0.2516, 0.2516, 0.2516]], "relaxed_in": "r²SCAN+rVV10", "starting_structure": "a measured one from the Crystallography Open Database"}, "ground_state": {"method": "r²SCAN+rVV10", "program": "our DFT code", "energy_above_hull_meV_per_atom": 0, "magnetic_order_without_4f_moments": "none"}, "notes_on_the_results": {"notes": ["Aligned by the mean electrostatic potential, HSE06's valence-band top lies 0.22 eV below r²SCAN+rVV10's, and its conduction-band bottom 0.11 eV above r²SCAN+rVV10's, whose gap is 1.29 eV with the supercell's settings. These values leave out spin–orbit coupling, which narrows the ground state's gap by 0.29 eV. The 4f electrons of Pr are held in the core, so any band edge, level or trapping that they would bring is left out. Unless it is said below, a deep level stays put while those edges move, so its depth changes by that edge's shift.", "The level (+1/−1) takes more than one electron at once (negative U), and there the charge 0 lies 0.29 eV higher with its hole self-trapped (and its self-interaction taken out).", "At a charge of +1, it has 1 Te at 1.75 Å. At a charge of −1, it has 4 Pr at 2.52 Å and 4 Te at 3.01 Å.", "The following capture's numbers are only for information, and aren't settled, since one of its two states is never stable. At a charge of 0 the defect can capture an electron from the conduction-band bottom, which frees 1.15 eV. The atoms then move, by 6.3 amu^½ Å in mass-weighted distance, and give 0.71 eV to phonons, so the emission peaks at 0.44 eV. Of that relaxation, 0.12 eV is the correction for the cell's size, mostly for the ions' polarisation beyond it. The motion and its forces are only those within the cell. By the forces that set off that motion, the phonons' mean energy is 50 meV, and so the Huang–Rhys factor is 14. That makes the band 0.45 eV wide at half its height in the cold, and 0.51 eV at 300 K. The two states' parabolas cross 0.07 eV up, which is the classical barrier to capture without light. Any error in HSE06's gap passes into these energies. This capture is at the level (0/−1), 0.47 eV above the valence-band top and 1.15 eV below the conduction-band bottom. That isn't among the levels above, since the state at a charge of 0 misses being stable by 0.29 eV where it comes nearest. In that state the hole traps itself. 36% of its orbital is on one Te, with 14% on one H and 21% in all on three Pr nearby. The Te's 3 bonds to Na, of 3.18 Å, lengthen by 0.04 Å, and its 3 bonds to Pr, of 3.22 Å, lengthen by 0.05 Å. Farther out, one H at 3.01 Å moves most, by 0.67 Å inwards.", "With the Fermi level at the valence-band top, the formation energy is 2.09 eV at a charge of 0. By these runs that charge is never stable.", "The remaining notes are on the crystal's structure and ground state.", "The ground state's band edges weren't searched for again with spin–orbit coupling, so its gap with that may be too wide."]}, "run_times": {"this_property": ["Our DFT code, r²SCAN single point, 2 runs (16 atoms): 5 s (16 k-points) and 10 s (4×4×4 k-mesh) on 4 vCPUs.", "Our DFT code, r²SCAN single point with band energies, 3 runs (16 atoms): from 9 s (16 k-points, bands at 2 k-points) to 35 s (16 k-points, bands at 22 k-points) on 4 vCPUs (Intel Xeon), summing to 59 s.", "Our DFT code, HSE06 single point (16 atoms, 3×3×3 k-mesh): 66 s on 16 vCPUs (Intel Xeon).", "Our DFT code, r²SCAN DFPT Γ-point phonons, permittivity and Born charges with their ground state (16 atoms, 4×4×4 k-mesh, 6×6×6 k-mesh for the field's response in a reduced basis): 2.1 min on one H100 GPU.", "pydefect, finite-size charge corrections, 16 runs: 2 s each on 4 vCPUs (Intel Xeon), summing to 32 s.", "Its runs, timed or not, include those on the perfect crystal, and any on an element, but not those behind its hull of competing phases."]}}